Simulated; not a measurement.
{"formula": "LaSi", "space_group": "Pnma", "property": "relaxed structure and ground state", "method": {"name": "PBEsol", "program": "dft", "in_general": "The crystal is relaxed with density functional theory in a plane-wave PAW code, using PBEsol, a GGA functional, with spin. DFT starts from a learned potential's guess (PET-MAD or PET-OMat) where that lies near the starting structure, and from the starting structure too where the guess goes far. A few collinear magnetic orders are tried wherever a moment survives, and the relaxation keeps the starting symmetry unless such an order lowers it. All this is at 0 K, for perfectly ordered crystals, without zero-point energy, spin–orbit coupling, a Hubbard U or long-range dispersion forces."}, "structure": {"cell": {"a": 8.357, "b": 3.959, "c": 5.985}, "sites": [["La", "4c", 0.1794, 0.25, 0.1127], ["Si", "4c", 0.033, 0.25, 0.6171]], "relaxed_in": "PBEsol", "starting_structure": "a measured one from the Crystallography Open Database", "before_relaxation": {"space_group": "Pnma", "cell": {"a": 8.38, "b": 3.99, "c": 6.02}, "sites": [["La", "4c", 0.1801, 0.25, 0.1136], ["Si", "4c", 0.0303, 0.25, 0.6087]]}}, "values": {"volume_Å3_per_atom": 24.75, "density_g_per_cm3": 5.6, "formation_energy_eV_per_atom": -0.772, "band_gap_eV": 0.0, "magnetic_order": "none"}, "measured": ["Measured at an unlisted temperature: a = 8.380 Å, b = 3.990 Å and c = 6.020 Å (Raman and Steinfink, Acta Crystallographica 22, 688, 1967; COD 2310388). The relaxed volume is 1.6% smaller. In the measured cell, the relaxed fractional coordinates put every atom within 0.06 Å of its measured place."], "notes_on_the_results": {"notes": ["Relaxed LaSi: space group Pnma, 8 atoms in the primitive cell, 24.75 Å³ per atom, 5.60 g/cm³", "Neighbours: La has 7 Si (4 at 3.11, 1 at 3.21 and 2 at 3.26 Å) and 8 La (4 at 3.78, 2 at 3.84 and 2 at 3.96 Å). Si has 2 Si at 2.49 Å (105° apart) and 7 La (4 at 3.11, 1 at 3.21 and 2 at 3.26 Å).", "Formation energy: −0.772 eV per atom, from double hcp La (space group P6_3/mmc) and Si (space group Fd-3m).", "Magnetism: no moments. No lower state came from starting with parallel or opposed spins.", "Band gap (PBEsol): none, so it is a metal. The density of states at the Fermi level, averaged over about 0.1 eV, is 0.89 per eV per atom."]}, "run_times": {"this_calculation": ["PBEsol single point, 10 runs (8 atoms): from 7 s (168 k-points, light settings) to 23 s (168 k-points, spin-polarised, light settings) on 4 vCPUs (Intel Xeon), summing to 2.4 min.", "PBEsol single point, 2 runs (16 atoms, 96 k-points, spin-polarised, light settings): 8 to 14 s each on 16 vCPUs (Intel Xeon).", "PBEsol relaxation (8 atoms, 200 k-points, 6 steps): 27 s on 4 vCPUs (Intel Xeon).", "PBEsol single point with band energies (8 atoms, 240 k-points, bands at 212 k-points): 7 s on 16 vCPUs (Intel Xeon).", "Together these used 19 vCPU-minutes."]}}